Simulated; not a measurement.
{"formula": "Ba2TeSe2", "space_group": "I4/mmm", "property": "point defect", "of": {"defect": "Sb on Se's site"}, "method": {"name": "HSE06 supercell at one k-point, with the atoms held where r²SCAN+rVV10 left them after a search in PBEsol, and corrected for its size", "program": "VASP 6.6.1, with our DFT code for the band gap and the permittivities, and pydefect 0.10.1 for the correction"}, "notes": ["Charges from +3 to −1 were calculated, in a supercell of 50 atoms whose images lie 11.0 Å apart. There, at one mean-value k-point, away from Γ, VASP relaxed 19 defect structures with PBEsol, and then, with r²SCAN+rVV10, the best at each charge that the defect held. A relaxation stops, often at its first step in the second functional, once it is predicted to gain under 4 meV more in the first or 8 meV in the second, and that gain is counted. One that runs out of steps may have up to 50 meV left. The size correction (after Kumagai and Oba) uses a static permittivity of 12 to 27 by axis.", "Each charge's spin was chosen at a k-point that splits degenerate levels, and in PBEsol unless another came close there, so a higher one may be the true one. Only the nearest neighbours are listed, so longer bonds may be left out.", "The remaining notes are on the crystal's structure and ground state.", "The gap in r²SCAN+rVV10 is typically 20 to 30% too narrow, by our tests."], "structure": {"cell": {"a": 4.527, "c": 16.624}, "sites": [["Ba", "4e", 0, 0, 0.3676], ["Te", "2a", 0, 0, 0], ["Se", "4e", 0, 0, 0.1709]], "relaxed_in": "r²SCAN+rVV10", "starting_structure": "a calculated one from the Alexandria database"}, "values": {"host_band_gap_eV": 1.97, "stable_charges": [3, 1, 0, -1], "further_charges_may_be_stable": true, "transition_levels": [{"charges": "+3/+1", "above_valence_band_eV": 0.4, "below_conduction_band_eV": 1.57}, {"charges": "+1/0", "above_valence_band_eV": 0.5, "below_conduction_band_eV": 1.47}, {"charges": "0/-1", "above_valence_band_eV": 0.88, "below_conduction_band_eV": 1.09}]}, "ground_state": {"method": "r²SCAN+rVV10", "program": "our DFT code", "energy_above_hull_meV_per_atom": 30, "magnetic_order": "none"}, "notes_on_the_results": {"notes": ["VASP then ran HSE06 on five of the defect's structures and on the perfect cell, with the atoms held. Those are the states that were stable in r²SCAN or might become so, and the hybrid hasn't tested any other charge. The valence-band top is the perfect cell's highest level, moved by r²SCAN's step from its k-point to the true top, and the gap of 2.0 eV is HSE06's by our DFT code. These values leave out spin–orbit coupling, which narrows the ground state's gap by 0.09 eV.", "As the Fermi level rises through the gap, the defect's charge goes from +3 to +1, then 0, then −1. (+3/+1) lies 0.40 eV above the valence-band top and 1.57 eV below the conduction-band bottom. It takes more than one electron at once, but there the charge +2 lies 0.04 eV higher, so near that a negative U isn't shown. (+1/0) lies 0.50 eV above the valence-band top and 1.47 eV below the conduction-band bottom. (0/−1) lies 0.88 eV above the valence-band top and 1.09 eV below the conduction-band bottom.", "Counting from the valence-band top, the study from r²SCAN+rVV10's energies, in the same gap, has (+3/+1) at 0.24 eV; (+1/0) at 0.56 eV; (0/−1) at 0.93 eV.", "At a charge of −1, it has 1 Te at 2.85 Å and 5 Ba at 3.27 to 3.36 Å, where Se had 1 Te at 2.84 Å and 5 Ba at 3.27 Å. At a charge of 0, with one unpaired electron and 58% of the atoms' spin on one Sb, it has 1 Te at 2.80 Å and 5 Ba at 3.34 to 3.46 Å, where Se had 1 Te at 2.84 Å and 5 Ba at 3.27 Å. At a charge of +1, with two unpaired electrons and 54% of the atoms' spin on one Sb, it has 1 Te at 2.76 Å and 1 Ba at 3.36 Å, where Se had 1 Te at 2.84 Å and 5 Ba at 3.27 Å (of which 4 Ba are now 3.53 Å away), and lies 0.3 Å off the site. At a charge of +3, it has 2 Se at 2.66 Å, 1 Te at 2.84 Å and 1 Ba at 3.20 Å, where Se had 1 Te at 2.84 Å and 5 Ba at 3.27 Å (of which 4 Ba are now 3.82 to 4.02 Å away), and lies 1.3 Å off the site, and one Te atom has moved 1.2 Å towards the defect's site."], "on_the_method": {"known_error": "Only two deep acceptors' levels were checked, which were 0.06 and 0.13 eV deeper than measured."}}, "run_times": {"this_property": ["Our DFT code, r²SCAN single point, 2 runs (5 atoms): 6 s (75 k-points) and 6 s (243 k-points) on 4 vCPUs (AMD EPYC).", "Our DFT code, r²SCAN single point with band energies, 3 runs (5 atoms, 75 k-points): from 7 s (bands at 16 k-points) to 11 s (bands at 56 k-points) on 4 vCPUs (AMD EPYC), summing to 25 s.", "Our DFT code, HSE06 single point with band energies (5 atoms, 75 k-points, bands at 5 k-points): 60 s on 16 vCPUs (Intel Xeon).", "Our DFT code, r²SCAN single point with band energies (5 atoms, 147 k-points, bands at 4 k-points): 6 s on 4 vCPUs (Intel Xeon).", "Our DFT code, r²SCAN DFPT Γ-point phonons, permittivity and Born charges with their ground state (5 atoms, 100 k-points, 600-point k-mesh for the density and further k-points of its own for the field's response): 98 s on 4 vCPUs (Intel Xeon).", "pydefect, finite-size charge corrections, 25 runs: 2 to 3 s each on 4 vCPUs (AMD EPYC), summing to 67 s.", "Its runs, timed or not, include those on the perfect crystal, and the semilocal search for the defect's structures."]}}